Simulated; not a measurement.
{"formula": "Cu2Zn8Al", "space_group": "C2/m", "property": "optical response and colour of a metal", "method": {"name": "r²SCAN", "program": "dft", "known_error": "In our tests on 21 metals, its reflectance near 633 nm missed the measured one by 4 percentage points in the median, but by 19 to 28 in copper, TiN and AuAl₂, and in an earlier test by 38 in VN."}, "notes": ["The spectrum is that of independent particles, without local fields or spin–orbit coupling. The free electrons' damping isn't calculated, but taken as 0.1 eV. The transitions between bands are smeared by 0.1 eV, and their lifetimes, which would smooth peaks and dips, are left out.", "A reflectance is a flat surface's at normal incidence, and the colour is that of its mirror reflection in daylight. They and ε are means over polarisations. The film is free-standing and has that mean ε, and the sunlight is AM1.5G. The sphere is far smaller than the wavelength, and a value for a range is a mean over photon energy.", "The lowest plasmon is taken as the first energy at which ε₁ rises through zero with an ε₂ under 2, or under 5 if that zero is sharp. The strongest peak of energy loss can lie far higher. Over 8 eV ε₁ often grazes zero, so the plasmon can be many eV wide, and another zero could have counted. Its energy hasn't been tested against measurement."], "values": {"unscreened_plasma_energy_of_free_electrons_eV": 8.61, "least_unscreened_plasma_energy_over_polarisations_eV": 6.67, "polarisation_of_plasmon_and_onset": "in the direction in which the crystal conducts best", "lowest_plasmon_eV": 12.49, "interband_onset_eV": null, "reflectance_percent": {"450 nm": 78, "550 nm": 84, "633 nm": 86, "650 nm": 86}, "permittivity_at_633_nm": {"ε1": -32, "ε2": 17}, "interband_ε2": {"0.5 eV": 172, "0.75 eV": 66, "1 eV": 43, "1.25 eV": 29, "1.5 eV": 25, "2 eV": 15, "3 eV": 9.6, "5 eV": 3.4}, "plasmonic_quality_−ε1/ε2_at_633_nm": 1.9, "colour_CIELAB": {"L*": 94, "a*": -1, "b*": 5, "C*": 5}, "sunlight_absorbed_by_an_opaque_piece_percent": 15, "daylight_through_a_10_nm_film_percent": 19, "width_of_hyperbolic_range_eV": 0.0, "absorption_of_a_small_sphere_in_water_um2_per_um3": {"400 to 700 nm": 9.3, "700 to 1350 nm": 1.4}, "mean_interband_ε2_from_800_to_2500_nm": 55}, "structure": {"cell": {"a": 13.408, "b": 3.762, "c": 6.152, "beta": 102.99}, "sites": [["Cu", "4i", 0.2736, 0, 0.3595], ["Zn", "4i", 0.0977, 0, 0.4678], ["Zn", "4i", 0.1829, 0, 0.9141], ["Zn", "4i", 0.3571, 0, 0.7958], ["Zn", "4i", 0.4545, 0, 0.2742], ["Al", "2a", 0, 0, 0]], "relaxed_in": "r²SCAN", "starting_structure": "a calculated one from the Alexandria database"}, "ground_state": {"method": "r²SCAN", "program": "dft", "energy_above_hull_meV_per_atom": 79, "magnetic_order": "none"}, "notes_on_the_results": {"notes": ["The free electrons' plasma energy is 8.61 eV (9.5 at 24° from c, 9.3 along b and 6.7 at 11° from a). The plasmon is given for light polarised in the direction in which the crystal conducts best. With the transitions between bands, the lowest plasmon lies at 12.49 eV, where that polarisation's ε₁ rises through zero and ε₂, with the free electrons' part, is 0.86.", "Up to 8 eV, the mean ε₂ of the transitions between bands has a local peak of 11 at 3.4 eV. For light polarised in the direction in which the crystal conducts best, the ε₂ of the transitions between bands is already over 1 at 0.3 eV, the lowest energy that is looked at, so no onset is given. A clear window, in which it stays under 1 just above the plasmon, is looked for only where the plasmon lies under 5 eV.", "At 633 nm, by axis, ε is −36 + 9.0i at 24° from c, −32 + 15i along b and −27 + 27i at 11° from a. Depending on the polarisation, the reflectance runs from 79 to 92%, a contrast of 14 points by the unrounded values.", "The absorption of a small sphere of it in water has no strong, clear peak between 0.5 and 5 eV, but rises to 82 μm² per μm³ by 5 eV. The sphere's plasmon needs ε₁ near −3.5 and a small ε₂."]}, "run_times": {"this_property": ["r²SCAN single point with independent-particle optics (11 atoms, 432 k-points, 119 bands, k·p interpolation between the k-points): 48 s on 16 vCPUs (AMD EPYC)."]}}